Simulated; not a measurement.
{"formula": "Fe2TaTe3", "space_group": "P2_1/m", "property": "phonon spectrum", "method": {"name": "harmonic phonons by finite displacements in r²SCAN+rVV10", "program": "The DFT code for the forces and phonopy 4.13 for the interpolation, with our own scripts for the force constants and sums", "known_error": "In our tests on crystals that r²SCAN makes magnetic metals, the highest optical frequency at Γ, without any longitudinal shift, was typically 4% from the measured one and at worst 19% (12 crystals), but it gave a stable ferromagnet (hcp Co) a large imaginary mode in two programs."}, "notes": ["The force constants are from frozen waves at 8 distinct wavevectors, on a superlattice that is at least 7 Å across. The softest waves were calculated again with more k-points.", "The electrons are smeared by 0.15 eV, which weakens any anomaly that comes from the Fermi surface.", "The sums over the modes are given whether or not the crystal survives to each temperature, and leave out anharmonicity, thermal expansion, the electrons' part and the spins' part.", "The forces are those of its calculated ferrimagnetic order at 0 K.", "The k-points can move a metal's low modes far: in our tests a denser mesh raised one by half in one metal, and made a large imaginary one real in another.", "An instability that the Fermi surface causes between the calculated wavevectors could be missed, as could a weak one to a uniform strain.", "The Debye temperature is that of a Debye spectrum with the same mean frequency, and can lie far from the usual one, which rests on the sound waves.", "The dispersion's lines are in the reciprocal axes of the conventional cell, and run from Γ up to the wave that doubles the primitive cell. A point with * is interpolated, which is least sure for the lowest branches, and can make a real mode imaginary. On a superlattice under 10 Å across, a low mode with * can be off by half or more, as one was in our test of HfVGe.", "Wavevectors q are in the reciprocal axes of the conventional cell.", "The values leave out spin–orbit coupling.", "The remaining notes are on the crystal's structure and ground state.", "r²SCAN+rVV10 can give a metal moments that are too large, or that the real one lacks, and can choose the wrong order.", "r²SCAN puts the magnetic metals Cr, Fe and Co too low in energy beside many of their compounds, so this crystal's energy above the hull may be too high."], "caution": "Some of these results are doubtful; see the notes after them.", "structure": {"cell": {"a": 7.886, "b": 3.675, "c": 10.382, "beta": 107.92}, "sites": [["Fe", "2e", 0.0353, 0.25, 0.4408], ["Fe", "2e", 0.5908, 0.25, 0.0869], ["Ta", "2e", 0.2351, 0.25, 0.7098], ["Te", "2e", 0.5962, 0.25, 0.834], ["Te", "2e", 0.7116, 0.25, 0.4883], ["Te", "2e", 0.9409, 0.25, 0.173]], "relaxed_in": "r²SCAN+rVV10", "starting_structure": "a guess, made by putting other elements into another crystal's structure, and relaxing or resizing it with learned potentials"}, "values": {"has_imaginary_modes": false, "highest_frequency_cm-1": 284, "optical_frequencies_at_gamma_cm-1": [52, 55, 56, 64, 71, 79, 87, 89, 92, 93, 111, 115, 126, 127, 131, 143, 151, 156, 158, 164, 173, 186, 188, 188, 207, 211, 212, 221, 226, 235, 253, 266, 273], "frequencies_at_zone_boundary_cm-1": {"q = (1/2, 0, 1/2)": [17, 19, 34, 55, 57, 59, 64, 70, 78, 84, 89, 93, 94, 110, 112, 126, 127, 132, 143, 148, 155, 158, 163, 173, 186, 188, 189, 207, 211, 212, 221, 226, 235, 253, 265, 274], "q = (0, 0, 1/2)": [21, 30, 32, 38, 47, 59, 71, 74, 78, 80, 86, 94, 95, 110, 114, 125, 128, 133, 141, 147, 158, 159, 160, 175, 183, 188, 197, 204, 212, 213, 217, 226, 235, 253, 264, 274], "q = (1/2, 0, 0)": [30, 34, 34, 42, 48, 58, 69, 77, 79, 83, 86, 94, 94, 110, 112, 122, 129, 133, 141, 144, 157, 158, 159, 175, 183, 187, 197, 204, 212, 213, 217, 227, 235, 253, 264, 274], "q = (1/2, 1/2, 1/2)": [44, 44, 69, 69, 76, 76, 88, 88, 93, 93, 95, 95, 116, 116, 126, 126, 131, 131, 139, 139, 149, 149, 167, 167, 180, 180, 195, 195, 217, 217, 226, 226, 230, 230, 282, 282], "q = (1/2, 1/2, 0)": [45, 45, 66, 66, 76, 76, 89, 89, 91, 91, 98, 98, 116, 116, 125, 125, 132, 132, 140, 140, 149, 149, 167, 167, 177, 177, 195, 195, 217, 217, 226, 226, 231, 231, 282, 282], "q = (0, 1/2, 1/2)": [46, 46, 68, 68, 79, 79, 89, 89, 93, 93, 96, 96, 115, 115, 128, 128, 131, 131, 140, 140, 149, 149, 168, 168, 177, 177, 194, 194, 217, 217, 225, 225, 231, 231, 282, 282], "q = (0, 1/2, 0)": [48, 48, 71, 71, 78, 78, 87, 87, 94, 94, 96, 96, 115, 115, 128, 128, 130, 130, 138, 138, 148, 148, 168, 168, 180, 180, 195, 195, 217, 217, 225, 225, 230, 230, 283, 283]}, "dispersion_cm-1": {"(ζ, 0, 0)": {"ζ = 0": [0, 0, 0, 52, 55, 56, 64, 71, 79, 87, 89, 92, 93, 111, 115, 126, 127, 131, 143, 151, 156, 158, 164, 173, 186, 188, 188, 207, 211, 212, 221, 226, 235, 253, 266, 273], "ζ = 1/4*": [18, 20, 30, 42, 50, 65, 67, 70, 78, 87, 88, 94, 94, 110, 113, 124, 128, 132, 142, 147, 157, 158, 161, 174, 184, 188, 193, 207, 211, 212, 219, 226, 235, 253, 265, 274], "ζ = 1/2": [30, 34, 34, 42, 48, 58, 69, 77, 79, 83, 86, 94, 94, 110, 112, 122, 129, 133, 141, 144, 157, 158, 159, 175, 183, 187, 197, 204, 212, 213, 217, 227, 235, 253, 264, 274]}, "(0, ζ, 0)": {"ζ = 0": [0, 0, 0, 52, 55, 56, 64, 71, 79, 87, 89, 92, 93, 111, 115, 126, 127, 131, 143, 151, 156, 158, 164, 173, 186, 188, 188, 207, 211, 212, 221, 226, 235, 253, 266, 273], "ζ = 1/4*": [42, 52, 52, 63, 64, 70, 76, 82, 85, 88, 92, 100, 101, 113, 119, 124, 124, 127, 145, 150, 153, 153, 170, 172, 180, 183, 192, 199, 210, 213, 221, 227, 228, 246, 272, 281], "ζ = 1/2": [48, 48, 71, 71, 78, 78, 87, 87, 94, 94, 96, 96, 115, 115, 128, 128, 130, 130, 138, 138, 148, 148, 168, 168, 180, 180, 195, 195, 217, 217, 225, 225, 230, 230, 283, 283]}, "(0, 0, ζ)": {"ζ = 0": [0, 0, 0, 52, 55, 56, 64, 71, 79, 87, 89, 92, 93, 111, 115, 126, 127, 131, 143, 151, 156, 158, 164, 173, 186, 188, 188, 207, 211, 212, 221, 226, 235, 253, 266, 273], "ζ = 1/4*": [12, 18, 29, 40, 48, 65, 68, 69, 79, 84, 88, 94, 94, 110, 114, 126, 127, 132, 142, 148, 157, 158, 162, 174, 184, 188, 193, 207, 210, 213, 219, 226, 235, 253, 265, 273], "ζ = 1/2": [21, 30, 32, 38, 47, 59, 71, 74, 78, 80, 86, 94, 95, 110, 114, 125, 128, 133, 141, 147, 158, 159, 160, 175, 183, 188, 197, 204, 212, 213, 217, 226, 235, 253, 264, 274]}}, "density_of_states": {"bin_width_cm-1": 20, "percent_of_modes": [0, 2, 7, 10, 14, 7, 10, 10, 8, 8, 7, 9, 2, 4, 2]}, "mean_frequency_cm-1": 143, "mean_frequency_by_element_cm-1": {"Fe": 194, "Ta": 114, "Te": 119}, "debye_temperature_of_the_mean_frequency_K": 275, "widest_gap_cm-1": 11, "branch_groups": [{"branches": 34, "range_cm-1": [0, 253], "kinetic_energy_percent": {"Te": 53, "Fe": 30, "Ta": 18}}, {"branches": 2, "range_cm-1": [264, 284], "kinetic_energy_percent": {"Fe": 95}}], "zero_point_energy_meV_per_atom": 26.6, "vibrational_free_energy_meV_per_atom": {"50 K": 26, "100 K": 21, "200 K": -2, "298 K": -37, "600 K": -185, "1000 K": -441}, "vibrational_entropy_J_per_K_mol_atoms": {"50 K": 5.3, "100 K": 14.6, "200 K": 28.7, "298 K": 38.0, "600 K": 55.0, "1000 K": 67.6}, "isochoric_heat_capacity_J_per_K_mol_atoms": {"50 K": 9.3, "100 K": 17.5, "200 K": 22.5, "298 K": 23.8, "600 K": 24.6, "1000 K": 24.8}, "isochoric_specific_heat_at_298_K_J_per_g_K": 0.211, "mean_on_site_force_constant_N_per_m": {"Fe": 137, "Ta": 169, "Te": 126}, "rms_displacement_along_one_axis_at_298_K_Å": {"Fe": 0.095, "Ta": 0.092, "Te": 0.096}, "rms_displacement_along_one_axis_at_0_K_Å": {"Fe": 0.044, "Ta": 0.033, "Te": 0.037}, "rms_displacement_by_axis_at_298_K_Å": {"Fe": {"a": 0.099, "b": 0.097, "c": 0.094}, "Ta": {"a": 0.091, "b": 0.102, "c": 0.085}, "Te": {"a": 0.097, "b": 0.096, "c": 0.095}}}, "ground_state": {"method": "r²SCAN+rVV10", "program": "dft", "energy_above_hull_meV_per_atom": 21, "magnetic_order": "ferrimagnetic", "kind_of_order_is_decided_in_this_method": false}, "notes_on_the_results": {"notes": ["The zone's boundary is listed only where a wave doubles the cell. The softest mode there has 56% of its kinetic energy on Te, 27% on Ta and 17% on Fe, and moves the atoms mostly along b.", "The displacements are rough, since they rest on long waves that slide layers, chains or molecules past one another.", "The remaining notes are on the crystal's structure and ground state.", "The magnetic order is undecided, since the lowest states are too close to rank with confidence."]}, "run_times": {"this_property": ["r²SCAN+rVV10 single point, 122 runs (spin-polarised): from 32 s (12 atoms, 240 k-points) to 7.6 min (24 atoms, 240 k-points) on 16 vCPUs, summing to 6.2 h.", "phonopy, phonon spectrum and thermal properties from given force constants (12 atoms): 2 s on 4 vCPUs (AMD EPYC).", "phonopy, phonon density of states from given force constants (12 atoms): 2 s on 4 vCPUs (AMD EPYC).", "phonopy, phonon dispersion from given force constants (12 atoms): 1 s on 4 vCPUs (AMD EPYC).", "Together these used 98 vCPU-hours."]}}